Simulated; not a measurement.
{"formula": "KErO2", "space_group": "R-3m", "property": "point defect", "of": {"defect": "Co on Er's site"}, "method": {"name": "HSE06 supercell at one k-point, with the atoms held where r²SCAN left them after a search in PBEsol, and corrected for its size", "program": "VASP 6.6.1, with our DFT code for the band gap and the permittivities, and pydefect 0.10.1 for the correction", "known_error": "Twelve levels of V to Ni in five semiconductors, none an oxide or halide, lay 0.2 eV too near the valence band on average and up to 0.75."}, "notes": ["Charges from +4 to −2 were calculated, in a supercell of 64 atoms whose images lie 10.0 Å apart. There, at one mean-value k-point, away from Γ, VASP relaxed 36 defect structures with PBEsol, and then, with r²SCAN, the best at each charge that the defect held. A relaxation stops, often at its first step in the second functional, once it is predicted to gain under 4 meV more in the first or 8 meV in the second, and that gain is counted. One that runs out of steps may have up to 50 meV left. The size correction (after Kumagai and Oba) uses a static permittivity of 8.4 to 15.4 by axis.", "An electron that might trap itself beside it wasn't sought. Only the nearest neighbours are listed, so longer bonds may be left out.", "The remaining notes are on the crystal's structure and ground state.", "Er is calculated as trivalent, with its 4f electrons held in the core, so their moment and levels are left out. Its PAW file is pslibrary's, regenerated with an added f projector that was set by agreement with VASP.", "The gap in r²SCAN is usually too narrow, but the 4f levels that are left out, above all Pr's and Tb's, can really lie inside a wide gap, and make the real one narrower still."], "caution": "Some of these results are doubtful; see the notes after them.", "structure": {"cell": {"a": 3.409, "c": 18.545}, "sites": [["K", "3a", 0, 0, 0], ["Er", "3b", 0, 0, 0.5], ["O", "6c", 0, 0, 0.2282]], "relaxed_in": "r²SCAN", "starting_structure": "a calculated one from the Materials Project"}, "values": {"host_band_gap_eV": 5.64, "stable_charges": [2, 1, 0, -1, -2], "transition_levels": [{"charges": "+2/+1", "above_valence_band_eV": 0.28, "below_conduction_band_eV": 5.36}, {"charges": "+1/0", "above_valence_band_eV": 0.69, "below_conduction_band_eV": 4.94}, {"charges": "0/-1", "above_valence_band_eV": 1.93, "below_conduction_band_eV": 3.71}, {"charges": "-1/-2", "above_valence_band_eV": 4.82, "below_conduction_band_eV": 0.82}]}, "ground_state": {"method": "r²SCAN", "program": "our DFT code", "energy_above_hull_meV_per_atom": 0, "magnetic_order_without_4f_moments": "none"}, "notes_on_the_results": {"notes": ["VASP then ran HSE06 on seven of the defect's structures and on the perfect cell, with the atoms held. Those are the states that were stable in r²SCAN or might become so, with any other spin that lay lowest in PBEsol but that neither of the two could hold, and the hybrid hasn't tested any other charge. The valence-band top is the perfect cell's highest level, moved by r²SCAN's step from its k-point to the true top, and the gap of 5.6 eV is HSE06's by our DFT code. The 4f electrons of Er are held in the core, so any band edge, level or trapping that they would bring is left out.", "As the Fermi level rises through the gap, the defect's charge goes from +2 to +1, then 0, then −1, then −2. (+2/+1) lies 0.28 eV above the valence-band top and 5.36 eV below the conduction-band bottom. (+1/0) lies 0.69 eV above the valence-band top and 4.94 eV below the conduction-band bottom. (0/−1) lies 1.93 eV above the valence-band top and 3.71 eV below the conduction-band bottom. (−1/−2) lies 4.82 eV above the valence-band top and 0.82 eV below the conduction-band bottom.", "Counting from the valence-band top, the study from r²SCAN's energies, in the same gap, has (+3/+2) at 0.08 eV; (+2/+1) at 0.80 eV; (+1/0) at 1.33 eV; (0/−1) at 2.30 eV; (−1/−2) at 4.53 eV.", "At a charge of 0, with four unpaired electrons and 79% of the atoms' spin on one Co, it has 6 O at 1.95 to 2.30 Å, where Er had 6 O at 2.27 Å. At a charge of −1, with three unpaired electrons and 92% of the atoms' spin on one Co, it has 6 O at 2.26 to 2.30 Å, where Er had 6 O at 2.27 Å. At a charge of +1, with one unpaired electron and 74% of the atoms' spin on one Co, it has 6 O at 2.01 Å, where Er had 6 O at 2.27 Å. At a charge of −2, with two unpaired electrons and 93% of the atoms' spin on one Co, it has 6 O at 2.42 Å, where Er had 6 O at 2.27 Å. At a charge of +2, with two unpaired electrons and 84% of the atoms' spin on one Co, it has 6 O at 1.93 to 1.98 Å, where Er had 6 O at 2.27 Å.", "In HSE06 some of the charge is in a band at a charge of +4, so that state is left out.", "Where Co has a partly filled d or f shell, its levels are less sure, since its structures and spins come from semilocal functionals, and a hybrid too can misplace such a shell. That near the valence-band top, and at so high a charge, (+2/+1) may not lie in the gap at all, given the error of the correction for the cell's size.", "In r²SCAN another spin lay about as low at a charge of +1. The hybrid may not have been run with that spin, so such a charge may be more stable than it seems here.", "HSE06 often makes so wide a gap too narrow, by a few tenths of an eV or, in the widest, by over 2 eV, so levels may lie further from one edge or both than is given, and one just inside the true gap may be missed.", "The remaining notes are on the crystal's structure and ground state.", "Learned potentials relaxed some other structures of this formula and put them higher, and DFT didn't calculate them, so one may still be lower."]}, "run_times": {"this_property": ["Our DFT code, r²SCAN single point (4 atoms, 196 k-points): 5 s on 4 vCPUs (AMD EPYC).", "Our DFT code, HSE06 single point with band energies (4 atoms, 100 k-points, bands at 1 k-point): 14 s on 16 vCPUs (AMD EPYC).", "Our DFT code, r²SCAN single point with band energies (4 atoms, 432 k-points, bands at 4 k-points): 6 s on 4 vCPUs (AMD EPYC).", "Our DFT code, r²SCAN DFPT Γ-point phonons, permittivity and Born charges with their ground state (4 atoms, 196 k-points, 256-point k-mesh for the field's response in a reduced basis, 480-point k-mesh for the sum of the electric susceptibility): 1.8 min on 4 vCPUs (AMD EPYC).", "pydefect, finite-size charge corrections, 47 runs: 2 to 5 s each on 4 vCPUs, summing to 1.7 min.", "Its runs, timed or not, include those on the perfect crystal, and the semilocal search for the defect's structures."]}}